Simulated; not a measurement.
{"formula": "LaZn2Ge2", "space_group": "I4/mmm", "property": "Bader charges", "method": {"name": "r²SCAN, with Bader's analysis of the density", "program": "our DFT code", "known_error": "In our tests on over 100 crystals, our DFT code's and VASP's mean charges of an element differed by 0.01 e in the median, and by about 0.3 e at most, in perchlorates, where our DFT code's match a calculation with all the electrons."}, "notes": ["A Bader charge is not an oxidation state: in a salt it's usually smaller, and in an alloy it also counts how the atoms share the space.", "Our own script averages the atoms' charges, and gives any maximum of the density on a bond between two like atoms of a non-metal or metalloid to those atoms.", "Electrons between the atoms, as in an electride, count as an atom's unless the density has a maximum there."], "structure": {"cell": {"a": 4.478, "c": 9.974}, "sites": [["La", "2a", 0, 0, 0], ["Zn", "4e", 0, 0, 0.3788], ["Ge", "4d", 0, 0.5, 0.25]], "relaxed_in": "r²SCAN", "starting_structure": "a calculated one from the Alexandria database"}, "values": {"mean_charges_e": {"La": 1.55, "Zn": -0.11, "Ge": -0.66}, "mean_basin_volumes_Å3": {"La": 22.9, "Zn": 16.5, "Ge": 22.0}}, "ground_state": {"method": "r²SCAN", "program": "our DFT code", "energy_above_hull_meV_per_atom": 56, "magnetic_order": "none"}, "notes_on_the_results": {"notes": ["The remaining notes are on the crystal's structure and ground state.", "Another structure of this formula, one from Alexandria in space group I4/mmm too but with its atoms arranged differently, lies 34 meV per atom below the crystal."]}, "run_times": {"this_property": ["Our DFT code, r²SCAN single point with Bader charges (5 atoms, 864 k-points): 21 s on 4 vCPUs (Intel Xeon)."]}}